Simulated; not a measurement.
{"material": "Lu₃Si₅ on InAs(110)", "family": "semiconductors under one contact", "design": {"semiconductor": "InAs", "face": "(110)", "contact": "Lu3Si5"}, "name": "Lu₃Si₅ on InAs(110)", "semiconductor": "InAs", "semiconductor_face": "(110)", "contact": "Lu3Si5", "contact_structure": "AlB₂ type with ordered vacancies", "contact_space_group": "P-62m", "spin": "none, so any magnetic order is left out", "terminating_element": null, "segregated_element": null, "method": "Periodic cells of alternating semiconductor and contact, each with two interfaces and its own orientation of the contact, which takes the strain. The learned potential PET-MAD chose each cell's endings and arrangement. Our DFT code then relaxed all but the semiconductor's middle in r²SCAN (PAW, 480 eV). A barrier joins r²SCAN's Fermi level to the bulk's HSE06 band edges through the electrostatic potential in that middle, with spin–orbit coupling in the valence edge. It and the interface energy are means of the cell's two interfaces. The interface energy is against the bulk semiconductor and the strained contact, whose strain energy is the learned potential's, at the chemical potentials given, which are in the middle of any range that is left free, and against the pure element for any added atoms. That with no reservoir has each cell at the potentials that favour it least, of those that the two crystals allow. A relaxation has settled once its forces are under 0.12 eV/Å and the next step promises under 0.03 eV, or once they are under 0.35 eV/Å and two steps have gained under 0.03 eV.", "check_against_measurements": {"summary": "The calculated electron barriers were compared with 84 published values, for cleanly laid metals and a few silicides on 16 semiconductors, and their difference between two semiconductors under one contact was 0.42 eV off (root mean square), or 0.38 eV without two partly finished cases. Diamond, SiC, GaN and ZnO were then set aside, as their barriers had been 0.6 to 1.2 eV off in separate checks of changing the contact, and on the other eleven it was 0.30 eV off, against 0.58 eV for predicting none, with barriers that were 0.16 eV too low on average, and nearly 0.4 eV on ZnS, ZnTe and CdTe. The difference between two contacts on one III–V crystal was worse than predicting none, and so was that between two nitrides or other such compounds on Si or Ge. On Ge, counting a later comparison, six of the seven contacts that were calculated under 0.35 eV measure 0.49 to 0.60. The ordered alloys, InAs, GaSb, AlSb, AlP, BP, BAs, BeTe, CdSe, the polar faces of CdS, compound contacts on any of these but Si and Ge, hole barriers, interface energies and the effect of changing the face are unchecked.", "properties": {"electron barrier": {"bar": "missed, with an error in a change of 0.42 eV, against a bar of 0.40 and 1.50 for predicting no change, once two partly finished cases are counted", "least_change_taken_as_resolved": "0.45 eV"}}, "failed": {"a barrier's change between two contacts on one III–V crystal": "an error in a change of 0.22 eV, against a bar of 0.40 and 0.17 for predicting no change", "a barrier's change between two nitrides or other such compounds on Si or Ge": "an error in a change of 0.36 eV, against a bar of 0.40 and 0.26 for predicting no change"}}, "known_limit": "Where our DFT code holds a lanthanide's 4f shell in the core, it uses pslibrary's PAW files with an added f projector. That projector was set by agreement with VASP, so a repeat in VASP isn't wholly independent.", "notes": ["arsenic's chemical potential is against its layers as r²SCAN relaxed them, which lie much further apart than in grey arsenic", "the 4f electrons of Lu are held in the core, as for a trivalent atom", "every interface is clean and at 0 K; the search lets the outer 3 to 4 Å of each crystal mix, which for a reactive metal can take up most or all of the contact, as that may be only 11 Å thick", "the search is short and can miss the lowest arrangement, and the barriers have no image lowering or band bending", "the k-mesh is shifted to leave out the zone's centre, so states at a band's very edge aren't sampled; a negative barrier means that the Fermi level lies in the band, and its size is rough", "VASP supplied the band edges' small steps from the k-mesh to the true extrema, and the spin–orbit shift"], "caution": "Some of these results are doubtful; see the notes after them.", "electron_barrier_eV": -0.71, "hole_barrier_eV": 0.95, "hse06_band_gap_eV": 0.25, "interface_energy_J_per_m2": -0.22, "interface_energy_with_no_reservoir_J_per_m2": 0.46, "values_are": "means over the cells", "cells_without_a_result": 0, "barrier_standard_error_eV": 0.1, "barrier_standard_error_is": "from the 0.14 eV by which such a contact's cells usually scatter", "chemical_potentials_against_the_elements_eV": {"In": -0.39, "As": -0.39, "Lu": -0.87, "Si": -0.52}, "cells": [{"contact_face": "(10-10)", "contact_strains_percent": [6.4, -5.2], "area_angstrom2": 52.8, "formula": "As24In23Lu16Si18", "electron_barrier_eV": -0.71, "hole_barrier_eV": 0.96, "interface_energy_J_per_m2": -0.4, "rough_electron_barriers_at_the_semiconductors_upper_and_lower_faces_from_the_field_in_its_middle_eV": [-0.6, -0.83], "k_mesh": [4, 4, 1], "largest_force_eV_per_angstrom": 0.08, "relaxation_settled": true, "thickest_mixed_layer_angstrom": 1.7, "contact_atoms": 34, "contact_atoms_over_3.6_angstrom_from_the_semiconductors": 20, "structure_from_the_learned_potential": {"lattice_angstrom": [[4.319, 6.108, 0.0], [-4.319, 6.108, 0.0], [-0.036, 0.472, 37.559]], "species": ["Lu", "Lu", "Si", "Si", "Si", "Si", "Lu", "Lu", "In", "Lu", "As", "As", "As", "In", "In", "In", "In", "As", "As", "In", "As", "In", "As", "In", "As", "In", "As", "In", "As", "In", "As", "In", "As", "In", "As", "In", "As", "In", "As", "In", "As", "In", "As", "As", "In", "As", "In", "In", "As", "In", "As", "In", "Lu", "As", "As", "In", "As", "Lu", "Lu", "Si", "Si", "Si", "Si", "Lu", "Lu", "Lu", "Lu", "Si", "Si", "Si", "Si", "Lu", "Lu", "Si", "Si", "Si", "Si", "Si", "Si", "Lu", "Lu"], "cartesian_positions_angstrom": [[2.15, 7.434, -14.492], [-2.238, 7.499, -14.364], [-0.034, 11.666, -14.042], [-0.016, 5.686, -13.931], [-0.102, 3.304, -13.86], [0.042, 9.31, -13.776], [2.117, 4.339, -12.364], [-2.199, 4.63, -12.274], [3.448, 7.142, -11.663], [0.206, 7.406, -11.614], [-2.528, 7.509, -11.514], [-0.066, 10.676, -10.065], [0.079, 4.852, -10.037], [-2.017, 2.972, -9.698], [2.084, 3.074, -9.426], [-0.027, 12.064, -7.658], [0.039, 6.075, -7.592], [2.208, 7.618, -7.544], [-2.193, 7.517, -7.47], [-2.16, 9.162, -5.399], [0.0, 10.689, -5.399], [-2.16, 3.054, -5.399], [0.0, 4.581, -5.399], [-4.319, 6.108, -3.239], [-2.16, 7.635, -3.239], [0.0, 6.108, -3.239], [2.16, 7.635, -3.239], [2.16, 3.054, -1.08], [0.0, 10.689, -1.08], [-2.16, 3.054, -1.08], [0.0, 4.581, -1.08], [-4.319, 6.108, 1.08], [-2.16, 7.635, 1.08], [0.0, 6.108, 1.08], [2.16, 7.635, 1.08], [-2.16, 9.162, 3.239], [0.0, 10.689, 3.239], [-2.16, 3.054, 3.239], [0.0, 4.581, 3.239], [-4.319, 6.108, 5.399], [-2.16, 7.635, 5.399], [0.0, 6.108, 5.399], [2.16, 7.635, 5.399], [-0.021, 4.47, 7.494], [-2.112, 9.156, 7.52], [0.004, 10.724, 7.606], [2.094, 9.092, 7.604], [0.117, 6.056, 9.516], [-2.112, 7.738, 9.743], [4.284, 6.073, 9.82], [2.138, 7.817, 9.925], [0.336, 2.99, 11.285], [-0.165, 8.222, 11.761], [-0.017, 10.975, 12.185], [0.058, 5.435, 12.271], [-0.711, 1.345, 13.473], [-2.311, 8.044, 13.475], [-2.194, 5.213, 14.008], [2.102, 4.73, 14.087], [0.009, 9.842, 15.663], [-0.134, 3.768, 15.699], [-0.049, 6.109, 15.868], [4.244, 6.062, 15.929], [2.089, 7.939, 16.188], [-2.243, 7.966, 16.23], [-2.221, 4.918, 17.717], [2.084, 4.903, 17.736], [-0.065, 9.049, 17.88], [-0.087, 2.934, 17.895], [-0.065, 6.731, 18.215], [-0.076, 0.618, 18.252], [2.076, 8.1, 19.683], [-2.226, 8.1, 19.703], [-0.06, 10.578, 19.708], [-0.076, 4.511, 19.69], [-0.069, 6.729, 21.218], [-0.072, 0.602, 21.157], [-0.072, 9.041, 21.518], [-0.077, 2.942, 21.489], [2.076, 4.888, 21.645], [-2.213, 4.915, 21.661]]}, "structure_relaxed_in_r2scan": {"lattice_angstrom": [[4.319, 6.108, 0.0], [-4.319, 6.108, 0.0], [-0.046, 0.502, 37.612]], "species": ["Lu", "Lu", "Si", "Si", "Si", "Si", "Lu", "Lu", "In", "Lu", "As", "As", "As", "In", "In", "In", "In", "As", "As", "In", "As", "In", "As", "In", "As", "In", "As", "In", "As", "In", "As", "In", "As", "In", "As", "In", "As", "In", "As", "In", "As", "In", "As", "As", "In", "As", "In", "In", "As", "In", "As", "In", "Lu", "As", "As", "In", "As", "Lu", "Lu", "Si", "Si", "Si", "Si", "Lu", "Lu", "Lu", "Lu", "Si", "Si", "Si", "Si", "Lu", "Lu", "Si", "Si", "Si", "Si", "Si", "Si", "Lu", "Lu"], "cartesian_positions_angstrom": [[2.177, 7.425, -14.476], [-2.227, 7.493, -14.37], [-0.028, 11.661, -14.08], [-0.027, 5.67, -13.949], [-0.106, 3.282, -13.904], [0.058, 9.283, -13.777], [2.132, 4.347, -12.382], [-2.217, 4.615, -12.293], [3.372, 7.127, -11.594], [0.213, 7.369, -11.613], [-2.528, 7.486, -11.511], [-0.05, 10.677, -10.071], [0.044, 4.841, -10.021], [-2.064, 2.966, -9.696], [2.077, 3.076, -9.465], [-0.039, 12.071, -7.698], [0.031, 6.095, -7.624], [2.201, 7.634, -7.514], [-2.202, 7.547, -7.472], [-2.16, 9.162, -5.399], [0.0, 10.689, -5.399], [-2.16, 3.054, -5.399], [0.0, 4.581, -5.399], [-4.319, 6.108, -3.239], [-2.16, 7.635, -3.239], [0.0, 6.108, -3.239], [2.16, 7.635, -3.239], [2.16, 3.054, -1.08], [0.0, 10.689, -1.08], [-2.16, 3.054, -1.08], [0.0, 4.581, -1.08], [-4.319, 6.108, 1.08], [-2.16, 7.635, 1.08], [0.0, 6.108, 1.08], [2.16, 7.635, 1.08], [-2.16, 9.162, 3.239], [0.0, 10.689, 3.239], [-2.16, 3.054, 3.239], [0.0, 4.581, 3.239], [-4.319, 6.108, 5.399], [-2.16, 7.635, 5.399], [0.0, 6.108, 5.399], [2.16, 7.635, 5.399], [-0.029, 4.466, 7.47], [-2.113, 9.152, 7.544], [0.003, 10.729, 7.583], [2.087, 9.084, 7.617], [0.084, 6.078, 9.49], [-2.146, 7.725, 9.739], [4.269, 6.071, 9.826], [2.126, 7.78, 9.897], [0.275, 2.961, 11.302], [-0.171, 8.219, 11.734], [-0.006, 10.987, 12.19], [0.063, 5.436, 12.218], [-0.752, 1.344, 13.427], [-2.278, 8.068, 13.473], [-2.158, 5.262, 13.984], [2.093, 4.734, 14.065], [0.026, 9.831, 15.665], [-0.12, 3.771, 15.728], [-0.021, 6.119, 15.859], [4.255, 6.048, 15.921], [2.127, 7.928, 16.241], [-2.246, 7.968, 16.241], [-2.221, 4.9, 17.652], [2.093, 4.874, 17.668], [-0.059, 9.052, 17.883], [-0.085, 2.939, 17.928], [-0.051, 6.731, 18.223], [-0.077, 0.615, 18.275], [2.069, 8.143, 19.737], [-2.2, 8.148, 19.734], [-0.06, 10.591, 19.722], [-0.07, 4.537, 19.728], [-0.053, 6.758, 21.242], [-0.075, 0.601, 21.144], [-0.081, 9.083, 21.563], [-0.072, 2.95, 21.505], [2.061, 4.89, 21.752], [-2.207, 4.924, 21.758]]}}, {"contact_face": "(10-10)", "contact_strains_percent": [6.4, -5.2], "area_angstrom2": 52.8, "formula": "As24In22Lu21Si29", "electron_barrier_eV": -0.7, "hole_barrier_eV": 0.95, "interface_energy_J_per_m2": -0.03, "rough_electron_barriers_at_the_semiconductors_upper_and_lower_faces_from_the_field_in_its_middle_eV": [-0.81, -0.58], "k_mesh": [4, 4, 1], "largest_force_eV_per_angstrom": 0.085, "relaxation_settled": true, "thickest_mixed_layer_angstrom": 0.0, "contact_atoms": 50, "contact_atoms_over_3.6_angstrom_from_the_semiconductors": 37, "structure_from_the_learned_potential": {"lattice_angstrom": [[4.319, 6.108, 0.0], [-4.319, 6.108, 0.0], [-2.184, 0.074, 42.256]], "species": ["Si", "Si", "Si", "Si", "Lu", "Lu", "Lu", "Lu", "Si", "Si", "Si", "Si", "Lu", "Lu", "As", "As", "In", "In", "As", "As", "In", "In", "As", "As", "In", "In", "In", "As", "In", "As", "In", "As", "In", "As", "In", "As", "In", "As", "In", "As", "In", "As", "In", "As", "In", "As", "In", "As", "In", "As", "As", "As", "In", "In", "In", "In", "As", "As", "As", "As", "Lu", "Si", "Lu", "Lu", "Si", "Si", "Si", "Si", "Lu", "Lu", "Lu", "Lu", "Si", "Si", "Si", "Si", "Lu", "Lu", "Si", "Si", "Si", "Si", "Si", "Si", "Lu", "Lu", "Lu", "Lu", "Si", "Si", "Si", "Si", "Lu", "Lu", "Si", "Si"], "cartesian_positions_angstrom": [[0.021, 8.896, -17.212], [0.021, 2.789, -17.217], [0.018, 0.472, -16.867], [0.018, 6.58, -16.867], [2.177, 4.586, -16.712], [-2.14, 4.586, -16.712], [2.179, 7.614, -15.106], [-2.139, 7.613, -15.104], [0.02, 9.467, -14.838], [0.021, 3.359, -14.838], [0.024, 5.704, -14.613], [0.025, 11.813, -14.615], [-2.138, 4.368, -13.218], [2.182, 4.372, -13.218], [2.18, 7.816, -12.071], [-2.139, 7.82, -12.07], [0.019, 6.298, -11.835], [0.022, 0.19, -11.836], [0.012, 4.612, -9.74], [0.013, 10.72, -9.74], [2.172, 9.166, -9.706], [2.172, 3.06, -9.705], [-2.156, 7.63, -7.588], [2.163, 7.63, -7.588], [0.002, 6.114, -7.521], [0.003, 12.222, -7.521], [-2.16, 9.162, -5.399], [0.0, 10.689, -5.399], [-2.16, 3.054, -5.399], [0.0, 4.581, -5.399], [-4.319, 6.108, -3.239], [-2.16, 7.635, -3.239], [0.0, 6.108, -3.239], [2.16, 7.635, -3.239], [2.16, 3.054, -1.08], [0.0, 10.689, -1.08], [-2.16, 3.054, -1.08], [0.0, 4.581, -1.08], [-4.319, 6.108, 1.08], [-2.16, 7.635, 1.08], [0.0, 6.108, 1.08], [2.16, 7.635, 1.08], [-2.16, 9.162, 3.239], [0.0, 10.689, 3.239], [-2.16, 3.054, 3.239], [0.0, 4.581, 3.239], [-4.319, 6.108, 5.399], [-2.16, 7.635, 5.399], [0.0, 6.108, 5.399], [2.16, 7.635, 5.399], [0.055, 4.504, 7.501], [-0.062, 10.615, 7.504], [2.155, 9.158, 7.563], [-2.163, 8.982, 7.689], [4.176, 6.165, 9.479], [0.126, 6.158, 9.481], [2.151, 7.958, 9.971], [-2.165, 7.508, 10.121], [0.432, 4.376, 11.522], [-0.448, 10.5, 11.524], [-2.167, 4.816, 11.764], [2.144, 5.641, 12.409], [0.035, 7.757, 12.412], [-0.061, 1.642, 12.414], [2.151, 9.042, 13.924], [-2.17, 8.835, 14.012], [-2.169, 6.472, 14.06], [2.145, 6.726, 14.393], [-0.114, 10.82, 14.478], [0.091, 4.71, 14.48], [-0.046, 7.757, 16.058], [0.03, 1.646, 16.059], [-2.169, 3.626, 16.175], [2.15, 3.616, 16.201], [-2.163, 5.922, 16.484], [2.155, 5.948, 16.666], [0.001, 10.635, 18.026], [-0.018, 4.528, 18.026], [2.154, 8.24, 18.003], [-2.166, 8.193, 18.034], [-2.165, 5.92, 19.39], [2.153, 5.907, 19.42], [-2.168, 3.605, 19.895], [2.151, 3.598, 19.886], [-0.014, 1.63, 19.958], [-0.002, 7.738, 19.958], [-0.009, 10.789, 21.631], [-0.004, 4.681, 21.63], [-2.166, 6.652, 21.685], [2.153, 6.654, 21.707], [-2.162, 8.961, 22.175], [2.157, 8.966, 22.188], [-0.005, 1.473, 23.568], [-0.009, 7.581, 23.568], [-2.163, 5.158, 23.56], [2.156, 5.147, 23.567]]}, "structure_relaxed_in_r2scan": {"lattice_angstrom": [[4.319, 6.108, 0.0], [-4.319, 6.108, 0.0], [-2.186, 0.061, 42.398]], "species": ["Si", "Si", "Si", "Si", "Lu", "Lu", "Lu", "Lu", "Si", "Si", "Si", "Si", "Lu", "Lu", "As", "As", "In", "In", "As", "As", "In", "In", "As", "As", "In", "In", "In", "As", "In", "As", "In", "As", "In", "As", "In", "As", "In", "As", "In", "As", "In", "As", "In", "As", "In", "As", "In", "As", "In", "As", "As", "As", "In", "In", "In", "In", "As", "As", "As", "As", "Lu", "Si", "Lu", "Lu", "Si", "Si", "Si", "Si", "Lu", "Lu", "Lu", "Lu", "Si", "Si", "Si", "Si", "Lu", "Lu", "Si", "Si", "Si", "Si", "Si", "Si", "Lu", "Lu", "Lu", "Lu", "Si", "Si", "Si", "Si", "Lu", "Lu", "Si", "Si"], "cartesian_positions_angstrom": [[0.02, 8.898, -17.308], [0.02, 2.793, -17.318], [0.019, 0.464, -16.959], [0.019, 6.571, -16.951], [2.181, 4.62, -16.744], [-2.143, 4.62, -16.744], [2.173, 7.627, -15.192], [-2.134, 7.627, -15.192], [0.019, 9.487, -14.908], [0.019, 3.375, -14.911], [0.02, 5.732, -14.71], [0.02, 11.842, -14.718], [-2.139, 4.37, -13.298], [2.179, 4.372, -13.298], [2.176, 7.819, -12.051], [-2.14, 7.822, -12.049], [0.017, 6.235, -11.868], [0.02, 0.134, -11.873], [0.007, 4.613, -9.678], [0.009, 10.724, -9.686], [2.167, 9.176, -9.7], [2.168, 3.07, -9.698], [-2.155, 7.633, -7.555], [2.163, 7.633, -7.555], [0.004, 6.105, -7.536], [0.004, 12.213, -7.539], [-2.16, 9.162, -5.399], [0.0, 10.689, -5.399], [-2.16, 3.054, -5.399], [0.0, 4.581, -5.399], [-4.319, 6.108, -3.239], [-2.16, 7.635, -3.239], [0.0, 6.108, -3.239], [2.16, 7.635, -3.239], [2.16, 3.054, -1.08], [0.0, 10.689, -1.08], [-2.16, 3.054, -1.08], [0.0, 4.581, -1.08], [-4.319, 6.108, 1.08], [-2.16, 7.635, 1.08], [0.0, 6.108, 1.08], [2.16, 7.635, 1.08], [-2.16, 9.162, 3.239], [0.0, 10.689, 3.239], [-2.16, 3.054, 3.239], [0.0, 4.581, 3.239], [-4.319, 6.108, 5.399], [-2.16, 7.635, 5.399], [0.0, 6.108, 5.399], [2.16, 7.635, 5.399], [0.051, 4.511, 7.474], [-0.055, 10.621, 7.475], [2.157, 9.15, 7.606], [-2.161, 8.977, 7.732], [4.22, 6.166, 9.476], [0.089, 6.161, 9.478], [2.153, 7.918, 9.986], [-2.163, 7.569, 10.146], [0.425, 4.368, 11.495], [-0.441, 10.489, 11.498], [-2.167, 4.821, 11.79], [2.146, 5.613, 12.379], [0.047, 7.745, 12.413], [-0.067, 1.632, 12.414], [2.15, 9.036, 13.919], [-2.169, 8.817, 14.006], [-2.167, 6.472, 14.046], [2.151, 6.721, 14.356], [-0.122, 10.818, 14.476], [0.103, 4.71, 14.475], [-0.044, 7.761, 16.019], [0.028, 1.653, 16.02], [-2.168, 3.599, 16.196], [2.151, 3.613, 16.212], [-2.167, 5.912, 16.503], [2.152, 5.964, 16.644], [0.003, 10.579, 18.027], [-0.019, 4.472, 18.027], [2.152, 8.214, 18.045], [-2.167, 8.197, 18.043], [-2.166, 5.947, 19.404], [2.153, 5.928, 19.452], [-2.167, 3.607, 19.93], [2.152, 3.596, 19.918], [-0.007, 1.662, 20.024], [-0.008, 7.77, 20.024], [-0.019, 10.83, 21.591], [0.005, 4.721, 21.591], [-2.167, 6.655, 21.691], [2.152, 6.68, 21.714], [-2.166, 8.971, 22.222], [2.153, 8.994, 22.238], [0.0, 1.436, 23.618], [-0.014, 7.544, 23.618], [-2.166, 5.176, 23.57], [2.153, 5.168, 23.569]]}}], "notes_on_the_results": {"notes": ["at electron barriers under 0.11 eV the Fermi level is inside r²SCAN's own conduction band, whose electrons may hold the barrier up", "in 1 of its 2 cells the two crystals have mixed, so the interface isn't abrupt: the barrier there is that of the mixed layer found, and not of the contact's own crystal and face, and the interface energy includes the heat of that reaction, as far as this thin cell and short search let it go", "the search could add or remove atoms at the chemical potentials given, as if from a reservoir, and the interface energy includes what that gained; had the two crystals been their only source, with pure elements left over, the same cells would give 0.46 J/m², or less if those elements reacted in turn"]}, "run_times": ["structure search with the learned potential PET-MAD, 5 runs (81 to 152 atoms): 451 to 833 s each on 16 vCPUs (AMD EPYC, Intel Xeon).", "r²SCAN relaxation in our DFT code, 2 runs (81 to 96 atoms): 160 to 186 s each on 16 vCPUs (AMD EPYC).", "r²SCAN single point in our DFT code, 2 runs (81 to 96 atoms): 439 to 545 s each on 16 vCPUs (Intel Xeon)."]}